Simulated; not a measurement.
{"formula": "YFeO3", "space_group": "Pnma", "property": "the optical frequencies, with the atoms that move in each", "method": {"name": "lattice dynamics at Γ, starting from the crystal as relaxed in BLYP", "program": "our DFT code", "run_in": "BLYP", "as_run": ["Our DFT code calculated the vibrations at Γ by perturbation theory in BLYP, for the relaxed crystal, in its magnetic order."], "in_general": "The harmonic frequencies at the zone centre of the primitive cell are calculated in the ground state's own method and magnetic order, for a metal or an insulator. They leave out the longitudinal shift, anharmonicity and the rest of the zone, so they can't show that a crystal is stable. Against 15 or more crystals' measurements, r²SCAN's and HSE06's highest frequency was typically 2 or 3% off, more if soft. Our DFT code gives the force constants, or VASP the forces on displaced atoms, from which our own scripts take them. The scripts impose the crystal's symmetry and the acoustic sum rule, and find the modes."}, "notes": ["Our DFT code calculated the vibrations at Γ by perturbation theory in BLYP, for the relaxed crystal, in its magnetic order."], "structure": {"cell": {"a": 5.704, "b": 7.741, "c": 5.344}, "sites": [["Y", "4c", 0.0719, 0.25, 0.48], ["Fe", "4a", 0, 0, 0], ["O", "4c", 0.4566, 0.25, 0.617], ["O", "8d", 0.1931, 0.5599, 0.6945]], "relaxed_in": "BLYP", "starting_structure": "a measured one from the Crystallography Open Database"}, "values": {"lowest_optical_vibration_at_Γ_in_cm⁻¹": 73, "highest_vibration_at_Γ_without_the_longitudinal_shift_in_cm⁻¹": 520}, "notes_on_the_results": {"notes": ["Optical vibrations at Γ in cm⁻¹, each with the element that has the largest share of its kinetic energy: 73 (60% Y), 96 (62% Y), 101 (52% Y), 120 (73% O), 131 (90% Fe), 133 (94% Y), 136 (70% Fe), 138 (94% Y), 140 (87% Y), 154 (68% Y), 155 (70% Fe), 158 (80% Fe), 161 (75% Y), 176 (73% Fe), 180 (60% O), 183 (47% O), 187 (86% Fe), 200 (95% Y), 206 (47% O), 243 (74% Fe), 246 (78% O), 251 (65% Fe), 255 (77% O), 265 (81% Fe), 266 (67% Fe), 283 (76% O), 287 (60% O), 289 (90% O), 291 (100% O), 299 (95% O), 305 (97% O), 309 (98% O), 316 (96% O), 316 (82% O), 318 (42% O), 323 (100% O), 324 (54% Fe), 328 (96% O), 332 (96% O), 370 (83% O), 387 (86% O), 397 (98% O), 404 (97% O), 428 (99% O), 435 (100% O), 458 (100% O), 461 (98% O), 461 (99% O), 465 (100% O), 473 (97% O), 480 (99% O), 487 (94% O), 496 (88% O), 496 (100% O), 502 (96% O), 520 (100% O), 520 (100% O). In a polar crystal these are the transverse frequencies.", "Each element's frequency in cm⁻¹, if one of its atoms moved in every primitive cell, all in step, with the other atoms held, as a root mean square over sites and directions: Y 179, Fe 216 and O 374. The root mean square of all the frequencies at Γ, with the three acoustic ones as zero, is 316 cm⁻¹."]}, "run_times": {"this_calculation": ["Our DFT code, BLYP DFPT Γ-point phonons with their ground state (20 atoms, 180 k-points, spin-polarised): 16 min on 16 vCPUs (AMD EPYC)."]}}